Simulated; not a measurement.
{"formula": "Sr3CuMnO6", "space_group": "C2/c", "property": "orbital make-up of the electronic states", "method": {"name": "r²SCAN+U (U = 3 eV on Cu and 1.7 eV on Mn), with Löwdin's projections of the states", "program": "our DFT code", "known_error": "In our tests on eleven compounds of Cr to Ni, VASP's U, which acts on other orbitals than our DFT code's, gave the d states 1 to 9 points more of the valence edge, in one made the lowest empty state another band's, and moved the d states' centre up by up to 0.4 eV and the anion's p down by up to 0.6 in the five where those were compared, while another choice of orbitals often changes a share by 10 to 60% of itself."}, "notes": ["Our DFT code projects the states on free atoms' orbitals, made orthogonal by Löwdin's method, and our own script averages over energy, so counts and shares are approximate.", "A shell's centre is the mean energy of the middle 80% of its filled states, over all its element's atoms, and its marks are the means around their 10% and 90% points. Its count includes its share of the bonds, so a formally empty shell has one too.", "What a shell has below the lowest energy that is counted, as in the 2s bands of N, O and F, is left out, so its count can be short.", "Energies are from the valence-band top, and states are counted down to −12 eV. A shell may have gaps between its marks, so its centre is a mean and needn't be a level. Weight in a distant band can pull a mark far out, and the centre too.", "The U lowers the filled states of the shell that it acts on and raises the empty ones, so these figures depend on its size.", "The shares of the highest filled and the lowest empty state are means over any states that are degenerate with them. Those within 0.3 eV can differ, since a flatter band nearby can outweigh that state.", "The rest of the states lies in shells that aren't named, such as most elements' outer s, or in no orbital, as between the atoms. Most metals' empty p shells aren't projected on, so their neighbours' counts and shares take in part of that weight.", "The empty d shell of Sr is projected on for the shares, and not for the counts.", "The d shell of Sr is wide enough to take in part of the neighbours' states, so its weight in the filled states can be too high.", "The remaining notes are on the crystal's structure and ground state.", "In our tests on ten oxides and oxychlorides of divalent Cu, the gap in r²SCAN with a U missed measured ones by 0.4 eV on average, and was from 1.0 too narrow to 0.4 too wide.", "r²SCAN+U can choose the wrong magnetic order, or give one to a crystal that really has none.", "Where Cu is beyond divalent, the gap and the moments can be false: r²SCAN with a U gave both to LaCuO₃, whose films are paramagnetic metals (Wang et al., arXiv:2504.07369, 2025)."], "caution": "The crystal's structure or ground state is in some doubt; see the notes after the results.", "values": {"filled_shells": {"Cu 3d": {"electrons_per_atom": 9.2, "centre_eV": -3.51, "lower_mark_eV": -5.2, "upper_mark_eV": -1.5}, "Mn 3d": {"electrons_per_atom": 4.8, "centre_eV": -3.64, "lower_mark_eV": -5.3, "upper_mark_eV": -1.1}, "O 2p": {"electrons_per_atom": 5.2, "centre_eV": -2.03, "lower_mark_eV": -4.3, "upper_mark_eV": -0.4}}, "shares_within_0.3_eV_of_the_valence_band_top_percent": {"O 2p": 83, "Cu 3d": 9, "Sr 4d": 3, "Mn 3d": 2, "the rest": 3}, "shares_within_0.3_eV_of_the_conduction_band_bottom_percent": {"Cu 3d": 58, "O 2p": 33, "Sr 4d": 3, "Mn 3d": 2, "the rest": 4}, "shares_of_the_highest_filled_state_percent": {"O 2p": 81, "Cu 3d": 13, "Sr 4d": 2, "Mn 3d": 2, "the rest": 3}, "shares_of_the_lowest_empty_state_percent": {"Cu 3d": 59, "O 2p": 31, "Sr 4d": 4, "Mn 3d": 2, "the rest": 4}}, "structure": {"cell": {"a": 9.092, "b": 9.638, "c": 6.638, "beta": 93.47}, "sites": [["Sr", "4e", 0, 0.1024, 0.25], ["Sr", "8f", 0.1845, 0.4265, 0.3804], ["Cu", "4e", 0, 0.7032, 0.25], ["Mn", "4c", 0.25, 0.25, 0], ["O", "8f", 0.0625, 0.3364, 0.0398], ["O", "8f", 0.147, 0.0825, 0.9273], ["O", "8f", 0.2171, 0.312, 0.7233]], "relaxed_in": "r²SCAN+U (U = 3 eV on Cu and 1.7 eV on Mn)", "starting_structure": "a calculated one from the Open Quantum Materials Database"}, "ground_state": {"method": "r²SCAN+U", "program": "our DFT code", "energy_above_hull_meV_per_atom": 12, "magnetic_order": "antiferromagnetic"}, "notes_on_the_results": {"notes": ["The remaining notes are on the crystal's structure and ground state.", "The electrons with a U may settle in several states, and this is the lowest that a search found in this cell."]}, "run_times": {"this_property": ["Our DFT code, r²SCAN+U single point with density of states, 2 runs (22 atoms, 4×4×4 k-mesh, 9×9×9 k-mesh for the density of states, spin-polarised): 6.4 to 15 min each on 16 vCPUs (AMD EPYC).", "Of these, the runs added for the analysis of the shells (methods run: r²SCAN+U) used 4.1 vCPU-hours.", "Of these, the runs added for the analysis of the band edges (methods run: r²SCAN+U) used 1.7 vCPU-hours.", "A calculation may also rest on runs that weren't added for it."]}}